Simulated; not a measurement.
{"formula": "Tl3ThSb3Se8", "space_group": "R-3m", "property": "Mössbauer parameters", "of": {"nucleus": "121Sb"}, "method": {"name": "r²SCAN+rVV10", "program": "dft", "known_error": "In our tests its isomer shifts missed 16 measured ones by 0.5 mm/s on average, and its quadrupole couplings missed 83 measured ones of various elements, three of them Sb's, by 10% in the median."}, "notes": ["The parameters are for atoms at rest. Velocities are for the γ ray of 37.13 keV. The coupling is eQVzz, for the ground level's tabulated quadrupole moment Q of −543 mb (Stone, IAEA, INDC(NDS)-0833, 2021).", "The isomer shift is against InSb, from the density at the nucleus by a straight line that is fitted to the measured shifts of 16 sites. In our tests that line put InSb itself at +0.47 mm/s, and not at zero. How well it ranks similar crystals hasn't been tested.", "Spin–orbit coupling is left out, which can move the gradients at and beside Tl, Th and Sb. In our tests it moved some heavy elements' by next to nothing, and Bi's in Bi₂Se₃ by over half.", "The remaining notes are on the crystal's structure and ground state.", "The ground state's two gaps alone don't show whether spin–orbit coupling has inverted the bands.", "With spin–orbit coupling a gap in r²SCAN+rVV10 is usually too narrow, unless the bands are inverted, so it needn't be nearer the real one than the gap without."], "caution": "The crystal's structure or ground state is in some doubt; see the notes after the results.", "structure": {"cell": {"a": 8.338, "c": 22.558}, "sites": [["Tl", "9d", 0.5, 0, 0.5], ["Th", "3a", 0, 0, 0], ["Sb", "9e", 0.5, 0, 0], ["Se", "6c", 0, 0, 0.2622], ["Se", "18h", 0.1643, 0.8357, 0.5953]], "relaxed_in": "r²SCAN+rVV10", "starting_structure": "a calculated one from the Alexandria database"}, "values": {"sites": {"Sb": {"isomer_shift_mm_per_s": -7.88, "quadrupole_coupling_mm_per_s": -1.2, "Vzz_1e21_V_per_m2": 2.74, "asymmetry": 0.16, "Vzz_axis": "at right angles to c"}}}, "ground_state": {"method": "r²SCAN+rVV10", "program": "dft", "energy_above_hull_meV_per_atom": 33, "magnetic_order": "none"}, "notes_on_the_results": {"notes": ["By Löwdin's projections, Sb's valence shell holds 1.94 s and 2.39 p electrons, of which the p orbital along the axis of Vzz holds 0.78 electrons, and the two across it 0.80 each on average. These counts move charge from anions to cations, so they compare only between sites with like neighbours, and to about 0.03 electron. In our tests an imbalance of under 0.2 electron followed the gradient poorly. In a few test crystals an s electron was worth about −19 mm/s of shift, and a p electron +1.", "The remaining notes are on the crystal's structure and ground state.", "In r²SCAN+rVV10, a gap as narrow as this crystal's is often half the real one, or less."]}, "run_times": {"this_property": ["r²SCAN+rVV10 single point with electric field gradients (15 atoms, 108 k-points): 43 s on 4 vCPUs (Intel Xeon).", "r²SCAN+rVV10 single point (15 atoms, 108 k-points): 58 s on 4 vCPUs (Intel Xeon).", "Together these used 6.7 vCPU-minutes."]}}